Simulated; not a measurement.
{"formula": "Sr2NpTiO6", "space_group": "C2/m", "property": "magnetic ground state among collinear orders", "method": {"name": "r²SCAN", "program": "dft", "known_error": "On compounds of Ce, Yb and the actinides in our tests, it told rightly whether a magnet has a net moment or is an antiferromagnet in 29 of 41, and gave moments to 30 of 43 that have no magnetic order."}, "notes": ["The moments are spins alone, and a site's is that within a sphere whose radius is about 0.4 of its atom's shortest bond.", "The values with spin–orbit coupling rest on a further run, with no atom moved and the spins started along c. All the others leave it out. A small change in an actinide's spin doesn't show that the coupling matters little.", "A partly filled 5f shell has several states in r²SCAN, and a calculation can end in one that is up to 0.1 eV per atom above the lowest, with another gap and another ranking of the magnetic orders. An order of the 5f electrons can distort a crystal far more here than it really does: in our tests it strained a cubic one by 3.5%.", "The moments on neptunium are the spins alone, without the orbital moment, which opposes the spin and is usually as large or larger. The real moments on neptunium, and their order, may be quite different, or they may vanish.", "r²SCAN puts the filled 5f levels of neptunium too high and the empty ones too low, so the real gap may be much wider than r²SCAN's, as it was by 1.5 to 2 eV in our tests of three dioxides.", "With spin–orbit coupling a gap in r²SCAN is usually too narrow, so it needn't be nearer the real one than the gap without."], "caution": "Some of these results are doubtful; see the notes after them.", "values": {"magnetic_order": "antiferromagnetic", "kind_of_order_is_decided_in_this_method": true, "net_moment_μB_per_formula_unit": 0.0, "site_moments_μB": {"Np": [2.52, -2.52]}, "with_spin_orbit": {"sizes_of_spin_moments_μB": {"Np": 2.38}}, "without_it_on_the_same_k_points": {"sizes_of_spin_moments_μB": {"Np": 2.52}}, "list_of_orders": [{"order": "the ground state's order (spins opposed in all of the Np–Np pairs at 5.77 Å, none at 5.80 Å, none at 5.84 Å and all at 5.86 Å)", "energy_meV_per_magnetic_atom": -2.3}, {"order": "spins opposed in none of the Np–Np pairs at 5.77 Å, none at 5.80 Å, all at 5.84 Å and all at 5.86 Å", "energy_meV_per_magnetic_atom": -2.0}, {"order": "spins opposed in half of the Np–Np pairs at 5.77 Å, all at 5.80 Å, half at 5.84 Å and none at 5.86 Å", "energy_meV_per_magnetic_atom": -2.0}, {"order": "spins opposed in half of the Np–Np pairs at 5.77 Å, all at 5.80 Å, half at 5.84 Å and all at 5.86 Å", "energy_meV_per_magnetic_atom": -2.0}, {"order": "parallel spins", "energy_meV_per_magnetic_atom": 0}]}, "structure": {"cell": {"a": 9.98, "b": 5.8, "c": 5.855, "beta": 125.01}, "sites": [["Sr", "4i", 0.2472, 0, 0.7357], ["Np", "2a", 0, 0, 0], ["Ti", "2d", 0, 0.5, 0.5], ["O", "4i", 0.2654, 0, 0.1825], ["O", "8j", 0.0462, 0.2619, 0.3126]], "relaxed_in": "r²SCAN", "starting_structure": "a calculated one from the Open Quantum Materials Database"}, "ground_state": {"method": "r²SCAN", "program": "dft", "energy_above_hull_meV_per_atom": 53}, "notes_on_the_results": {"notes": ["By their coarse meshes of k-points, the list's energies can be several meV off.", "The crystal's relaxation began in space group P-1 with 10 atoms in the primitive cell, and ended within 0.03 Å of the higher symmetry of space group C2/m.", "Spins are opposed in all of the Np–Np pairs at 5.77 Å and in none at 5.80 Å.", "This is the lowest state found from seven collinear starts. The list's distances and energies, per Np, are from rougher runs with fewer k-points, on the structure relaxed from parallel spins. With the two compared states relaxed and with the full k-points, this state lies 1.5 meV per Np below parallel spins. The list leaves out further states, from −0.8 up."]}}